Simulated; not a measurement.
{"material": "amorphous SiO₂/largely crystalline HfO₂ with an oxide layer of 75% Al and 25% Pb", "family": "dipole layers between amorphous silica and largely crystalline hafnia", "design": {"dopant": "Pb", "codopant": "Al", "share": 75}, "added_cations_1e14_per_cm2": {"Al": 5.44, "Pb": 1.81}, "method": "Learned potentials made this structure. NEP89 quenched the two films, and PET-MAD relaxed them, and then, with every mass set to 25 u, melted the middle of the stack at 5000 K, held it at 3200 K for 4.5 ps, cooled it to 1400 K in 9 ps and then to 100 K, and relaxed it. r²SCAN at 500 eV (PAW, Γ point, dipole correction) then relaxed it for up to 12 steps, towards 0.12 eV/Å. Atoms tagged 0 stayed where the potentials put them, and those tagged 2 moved as one body. The undoped stacks' and crystalline oxides' values were calculated beforehand in the DFT code, with the same PAW files. A threshold shift is the vacuum step of a blank, which is the same stack with a layer of HfO₂, less this stack's.", "check_against_measurements": "This method missed its check: for six elements, differences between mean shifts were 0.32 V off, where 0.25 was allowed and predicting no change gives 0.44. That supports a large change's direction, and not its size. The other quantities are unchecked. Measured with Al alone, in other stacks: +40 mV for each 10¹⁴/cm² (Suarez-Segovia et al., IEEE Electron Device Letters), and +0.12 V for 0.56 nm of its oxide (Zheng et al., IEEE Transactions on Electron Devices, 2022). No measured shift was compared for Pb.", "limits": "There is no silicon channel, gate metal or fixed charge, and the layer was put at the interface by hand. The potentials have no explicit long-range electrostatics. PET-MAD's energies favour large dipoles more than r²SCAN's do, so it probably exaggerates differences between layers. The slab's free faces can set its gap. The melt's height is fixed by an assumed volume for each oxide, which the added thickness mostly repeats.", "note": "This is one small glass. Its step scatters from glass to glass by 0.6 to 1.2 V, depending on the layer, so only the mean of many is a prediction. A state's shares are as the DFT code divides it among the atoms, and another division would give other shares.", "zero_of_the_shifts": "The blank only adds HfO₂ to HfO₂, which should shift nothing, yet its vacuum step lies 0.26 ± 0.05 V from that of the stack with no layer, for an unknown cause. So the zero of these shifts is unsure by about that much, and those from the blank were mostly more negative than the measured ones. This layer's mean shift is negative from the blank and positive from the stack with no layer, so the calculation doesn't show which way it moves a threshold.", "threshold_shift_of_all_cells_V": {"mean": -0.208, "standard_error": 0.081, "cells": 128, "mean_from_the_stack_with_no_layer": 0.057}, "r2SCAN": {"vacuum_step_hafnia_less_silica_eV": -2.236, "slab_gap_eV": 4.051, "highest_filled_state_shares": {"O": 0.95, "Si": 0.03, "Hf": 0.0, "Al": 0.01, "Pb": 0.0}, "lowest_empty_state_shares": {"O": 0.4, "Si": 0.0, "Hf": 0.6, "Al": 0.0, "Pb": 0.0}, "threshold_shift_V": 0.534, "largest_force_left_eV_per_angstrom": 0.038, "dopants": {"Al": {"effective_coordination_number": 4.21, "oxygen_bond_angstrom": 1.795, "share_of_its_oxygens_on_Si": 0.48, "share_of_its_oxygens_on_Hf": 0.57}, "Pb": {"effective_coordination_number": 4.15, "oxygen_bond_angstrom": 2.408, "share_of_its_oxygens_on_Si": 0.58, "share_of_its_oxygens_on_Hf": 0.42}}, "Si_O_Si_bridges": 42, "oxygens_on_one_Si": 12, "O_O_bonds": 0}, "structure_from_the_learned_potentials": {"cell_angstrom": [10.5, 10.5, 29.0], "elements": "O O O O O Si Si Si Si O Si Si O O O O O O O O Si Si O O Si Si O O O O Si O O Si Si O O Si O O Si Si Si Si O Si O O O O O O Si Si O O O Si O O O O O Si O O O O O Si O O Hf O Hf Hf Hf Hf O O O O O O O O O O O Hf O O O O O O O O O O O O O O Hf Hf Hf O O O O O Hf Hf Hf O O O O O Hf Hf Hf Hf Hf Hf O Hf O Hf Hf O O O O O Hf Hf O O Hf O O O Al Pb O Al O O O Al O O O O Al Al O Pb Al O O", "tags": "0110100111100100111001010110001111000011111110111000011100000000001110012211112111212112212221211212122112122121212112121221222211221111212221121111111111111111111", "positions_angstrom": [[1.5, 6.109, 8.81], [0.254, 1.862, 12.058], [9.392, 1.267, 14.592], [9.453, 1.032, 5.484], [7.71, 7.716, 12.111], [4.208, 8.184, 6.489], [9.647, 2.476, 6.278], [8.872, 6.695, 11.495], [7.217, 7.771, 13.651], [4.542, 10.025, 11.406], [8.354, 4.468, 9.568], [3.072, 6.487, 8.677], [7.533, 4.379, 8.18], [10.484, 3.19, 16.251], [8.498, 3.562, 5.865], [2.8, 2.696, 7.803], [2.18, 1.537, 10.118], [2.553, 3.145, 12.212], [7.977, 5.537, 10.747], [9.347, 2.106, 7.842], [7.524, 4.675, 6.593], [2.748, 4.422, 13.134], [7.769, 8.031, 7.922], [4.336, 7.207, 12.68], [6.704, 9.218, 7.952], [10.452, 6.403, 9.016], [6.294, 6.499, 14.152], [3.265, 4.152, 5.718], [8.193, 6.123, 6.209], [9.105, 8.671, 5.682], [1.843, 1.743, 11.72], [4.425, 5.379, 17.709], [9.02, 0.626, 10.015], [7.97, 1.582, 10.835], [9.963, 10.041, 5.995], [0.976, 9.902, 5.476], [5.645, 8.907, 6.767], [2.952, 1.328, 8.667], [6.472, 1.063, 10.626], [2.342, 0.595, 12.679], [5.284, 10.145, 14.751], [3.023, 7.002, 11.691], [9.649, 2.131, 13.219], [4.699, 6.269, 13.937], [9.838, 4.903, 9.083], [2.338, 2.895, 6.246], [8.253, 1.756, 12.421], [3.567, 6.628, 10.214], [3.791, 6.457, 15.295], [3.351, 7.867, 7.842], [0.69, 3.065, 6.114], [9.98, 10.101, 7.617], [4.397, 5.188, 6.357], [5.324, 0.016, 10.13], [5.952, 9.212, 9.383], [4.349, 4.73, 13.431], [5.934, 4.643, 6.154], [2.359, 10.478, 6.091], [3.961, 5.355, 7.925], [3.424, 9.337, 5.669], [2.252, 0.192, 7.723], [2.692, 1.472, 5.496], [4.458, 0.77, 8.931], [8.807, 7.499, 6.815], [10.143, 7.243, 7.679], [4.354, 6.725, 5.742], [9.89, 7.222, 10.312], [2.204, 5.738, 12.353], [8.156, 3.053, 10.244], [9.003, 0.622, 8.399], [7.481, 0.161, 7.969], [2.283, 8.393, 11.829], [4.015, 4.977, 23.096], [5.165, 3.226, 23.52], [8.4, 8.492, 19.424], [5.897, 3.364, 17.612], [0.395, 6.697, 18.049], [0.392, 10.39, 18.13], [10.415, 3.236, 23.524], [9.342, 10.307, 19.597], [4.221, 6.729, 19.797], [1.702, 3.426, 19.89], [2.723, 3.234, 23.471], [9.468, 6.782, 19.616], [5.485, 4.978, 21.707], [9.386, 3.064, 19.538], [2.124, 4.334, 14.676], [5.484, 8.479, 21.704], [10.411, 10.235, 23.519], [2.356, 8.651, 15.653], [7.969, 10.234, 23.47], [8.011, 8.483, 21.513], [5.486, 1.481, 21.702], [2.178, 7.819, 17.559], [2.72, 10.231, 23.467], [9.37, 1.304, 17.593], [1.977, 4.813, 17.568], [2.764, 1.486, 21.512], [3.818, 9.432, 14.336], [2.762, 8.485, 21.507], [1.591, 1.612, 18.105], [5.162, 10.23, 23.517], [5.16, 6.728, 23.519], [6.991, 5.096, 17.908], [5.764, 6.802, 18.331], [1.35, 10.236, 21.994], [3.018, 1.627, 19.471], [8.013, 4.982, 21.515], [10.411, 6.732, 23.52], [0.981, 8.182, 14.467], [7.968, 6.736, 23.47], [9.987, 8.523, 17.806], [6.603, 3.23, 21.995], [8.009, 1.437, 19.374], [1.353, 3.236, 21.996], [4.077, 0.013, 19.156], [6.946, 6.734, 19.93], [8.015, 1.485, 21.514], [6.792, 10.068, 19.755], [7.972, 3.233, 23.471], [3.122, 5.028, 19.348], [4.012, 8.479, 23.093], [9.263, 8.483, 23.098], [8.325, 4.945, 19.436], [6.599, 6.73, 21.995], [9.266, 4.982, 23.099], [2.718, 6.735, 23.463], [4.018, 1.48, 23.095], [1.644, 6.647, 19.734], [0.403, 3.286, 18.227], [6.601, 10.231, 21.994], [0.234, 8.485, 21.708], [6.364, 1.384, 18.123], [6.913, 3.281, 19.818], [1.406, 10.117, 16.433], [4.747, 8.516, 18.11], [9.266, 1.485, 23.099], [3.118, 8.442, 19.33], [0.236, 1.488, 21.708], [2.764, 4.98, 21.51], [1.348, 6.734, 21.991], [5.355, 1.074, 14.105], [7.282, 8.187, 17.759], [0.234, 4.984, 21.706], [0.329, 4.37, 15.019], [8.142, 9.535, 16.058], [1.616, 10.021, 19.747], [3.262, 9.685, 12.493], [8.538, 7.809, 14.629], [4.187, 3.17, 19.034], [6.449, 9.141, 14.085], [9.046, 2.184, 16.045], [9.772, 6.336, 12.771], [5.598, 10.098, 16.338], [0.032, 5.991, 15.628], [7.442, 2.885, 16.233], [10.151, 7.082, 14.296], [5.593, 10.187, 18.217], [4.638, 3.55, 16.052], [6.252, 3.022, 14.144], [3.39, 4.865, 16.231], [9.839, 5.003, 18.048], [9.873, 3.654, 13.731]]}, "structure_after_r2SCAN": {"cell_angstrom": [10.5, 10.5, 29.0], "elements": "O O O O O Si Si Si Si O Si Si O O O O O O O O Si Si O O Si Si O O O O Si O O Si Si O O Si O O Si Si Si Si O Si O O O O O O Si Si O O O Si O O O O O Si O O O O O Si O O Hf O Hf Hf Hf Hf O O O O O O O O O O O Hf O O O O O O O O O O O O O O Hf Hf Hf O O O O O Hf Hf Hf O O O O O Hf Hf Hf Hf Hf Hf O Hf O Hf Hf O O O O O Hf Hf O O Hf O O O Al Pb O Al O O O Al O O O O Al Al O Pb Al O O", "tags": "0110100111100100111001010110001111000011111110111000011100000000001110012211112111212112212221211212122112122121212112121221222211221111212221121111111111111111111", "positions_angstrom": [[1.5, 6.109, 8.81], [0.282, 1.806, 11.921], [9.603, 1.034, 14.435], [9.453, 1.032, 5.484], [7.827, 7.657, 12.048], [4.208, 8.184, 6.489], [9.647, 2.476, 6.278], [8.943, 6.602, 11.448], [7.352, 7.626, 13.578], [4.562, 10.04, 11.386], [8.384, 4.423, 9.539], [3.072, 6.487, 8.677], [7.533, 4.379, 8.18], [10.734, 2.939, 16.081], [8.498, 3.562, 5.865], [2.8, 2.696, 7.803], [2.175, 1.468, 10.088], [2.588, 3.122, 12.06], [8.005, 5.482, 10.719], [9.347, 2.106, 7.842], [7.524, 4.675, 6.593], [2.859, 4.359, 13.001], [7.769, 8.031, 7.922], [4.468, 7.13, 12.6], [6.704, 9.218, 7.952], [10.459, 6.377, 8.986], [6.442, 6.331, 14.034], [3.265, 4.152, 5.718], [8.193, 6.123, 6.209], [9.105, 8.671, 5.682], [1.876, 1.701, 11.664], [4.635, 5.143, 17.501], [9.029, 0.577, 10.011], [7.983, 1.544, 10.804], [9.963, 10.041, 5.995], [0.976, 9.902, 5.476], [5.645, 8.907, 6.767], [2.952, 1.328, 8.667], [6.472, 1.078, 10.599], [2.374, 0.605, 12.686], [5.414, 10.014, 14.618], [3.111, 6.99, 11.666], [9.725, 1.992, 13.119], [4.85, 6.13, 13.789], [9.86, 4.87, 9.046], [2.338, 2.895, 6.246], [8.285, 1.67, 12.392], [3.615, 6.616, 10.189], [3.951, 6.283, 15.157], [3.351, 7.867, 7.842], [0.69, 3.065, 6.114], [9.98, 10.101, 7.617], [4.397, 5.188, 6.357], [5.334, 0.02, 10.104], [5.96, 9.206, 9.385], [4.476, 4.614, 13.246], [5.934, 4.643, 6.154], [2.359, 10.478, 6.091], [3.961, 5.355, 7.925], [3.424, 9.337, 5.669], [2.252, 0.192, 7.723], [2.692, 1.472, 5.496], [4.458, 0.77, 8.931], [8.807, 7.499, 6.815], [10.143, 7.243, 7.679], [4.354, 6.725, 5.742], [9.933, 7.185, 10.294], [2.3, 5.718, 12.328], [8.212, 3.013, 10.233], [9.003, 0.622, 8.399], [7.481, 0.161, 7.969], [2.365, 8.371, 11.832], [4.275, 4.699, 22.87], [5.425, 2.948, 23.295], [8.634, 8.233, 19.191], [6.116, 3.111, 17.398], [0.594, 6.444, 17.828], [0.62, 10.141, 17.933], [10.675, 2.957, 23.299], [9.57, 10.046, 19.397], [4.468, 6.468, 19.598], [1.955, 3.157, 19.683], [2.983, 2.955, 23.246], [9.701, 6.526, 19.394], [5.746, 4.699, 21.481], [9.621, 2.796, 19.349], [2.274, 4.193, 14.546], [5.745, 8.2, 21.478], [10.672, 9.956, 23.294], [2.581, 8.371, 15.487], [8.23, 9.955, 23.244], [8.272, 8.204, 21.287], [5.746, 1.202, 21.476], [2.394, 7.526, 17.372], [2.98, 9.952, 23.241], [9.59, 1.058, 17.391], [2.197, 4.551, 17.371], [3.024, 1.207, 21.286], [3.939, 9.341, 14.208], [3.023, 8.206, 21.282], [1.811, 1.352, 17.905], [5.422, 9.951, 23.291], [5.42, 6.449, 23.294], [7.205, 4.839, 17.693], [5.989, 6.549, 18.123], [1.611, 9.957, 21.768], [3.252, 1.366, 19.248], [8.274, 4.703, 21.289], [10.671, 6.453, 23.295], [1.149, 7.94, 14.363], [8.228, 6.458, 23.244], [10.201, 8.28, 17.595], [6.864, 2.951, 21.769], [8.256, 1.18, 19.152], [1.614, 2.958, 21.77], [4.308, -0.253, 18.991], [7.194, 6.47, 19.706], [8.275, 1.206, 21.288], [7.024, 9.791, 19.532], [8.232, 2.955, 23.246], [3.356, 4.781, 19.141], [4.273, 8.2, 22.867], [9.523, 8.204, 22.872], [8.547, 4.684, 19.215], [6.86, 6.451, 21.77], [9.526, 4.703, 22.873], [2.979, 6.456, 23.237], [4.278, 1.201, 22.87], [1.88, 6.362, 19.526], [0.644, 3.033, 18.052], [6.862, 9.952, 21.769], [0.495, 8.206, 21.482], [6.594, 1.129, 17.935], [7.146, 3.024, 19.592], [1.679, 9.845, 16.29], [4.96, 8.26, 17.898], [9.527, 1.206, 22.873], [3.345, 8.172, 19.116], [0.496, 1.21, 21.482], [3.024, 4.701, 21.284], [1.609, 6.455, 21.766], [5.545, 0.93, 13.963], [7.489, 7.939, 17.537], [0.494, 4.705, 21.48], [0.482, 4.188, 14.905], [8.281, 9.411, 15.908], [1.851, 9.753, 19.538], [3.295, 9.7, 12.461], [8.672, 7.643, 14.556], [4.416, 2.903, 18.803], [6.574, 8.981, 14.004], [9.267, 1.978, 15.866], [9.84, 6.161, 12.703], [5.699, 9.937, 16.201], [0.172, 5.796, 15.539], [7.653, 2.647, 16.037], [10.274, 6.901, 14.212], [5.8, 9.941, 18.041], [4.83, 3.332, 15.848], [6.395, 2.89, 13.965], [3.58, 4.641, 16.051], [10.064, 4.728, 17.864], [9.912, 3.497, 13.699]]}, "run_times": ["melt and quench of 2 cells with the learned potential PET-MAD, 64 runs (163 atoms): 2,264 to 5,360 s each on 4 vCPUs (AMD EPYC, Intel Xeon).", "r²SCAN relaxation, 128 runs (163 atoms): 98 to 851 s each on 16 vCPUs (AMD EPYC, Intel Xeon).", "HSE06 single point, 4 runs (163 atoms): 408 to 839 s each on 16 vCPUs (AMD EPYC, Intel Xeon)."]}